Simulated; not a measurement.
{"formula": "La2Ni2Al3", "space_group": "C2/m", "property": "plasma frequency and Fermi velocity", "method": {"name": "r²SCAN", "program": "The DFT code and BoltzTraP2 26.3.1", "known_error": "In our tests on 28 metals, its plasma frequencies missed the measured ones by 13% in the median and were mostly too high, most of all in the magnets Fe and FeSn, at 1.7 and 2.6 times the measured."}, "notes": ["BoltzTraP2 interpolated the bands from 1130 irreducible k-points. The sums over the Fermi surface are at 300 K, without spin–orbit coupling. The plasma frequency is Drude's, unscreened. All electrons are taken to have one mean free path λ, which isn't calculated. Correlations that make electrons heavier are left out."], "structure": {"cell": {"a": 11.015, "b": 4.095, "c": 7.171, "beta": 121.07}, "sites": [["La", "4i", 0.3655, 0, 0.2253], ["Ni", "4i", 0.3704, 0, 0.7935], ["Al", "2a", 0, 0, 0], ["Al", "4i", 0.1561, 0, 0.4333]], "relaxed_in": "r²SCAN", "starting_structure": "a calculated one from the Alexandria database"}, "values": {"plasma_frequency_eV": 3.57, "rms_fermi_velocity_1e5_m_per_s": 3.72, "resistivity_times_mean_free_path_1e-16_ohm_m2": 15.4, "lowest_plasma_frequency_eV": 2.92, "highest_plasma_frequency_eV": 4.04, "resistivity_times_mean_free_path_along_best_axis_1e-16_ohm_m2": 13.3, "resistivity_times_mean_free_path_along_worst_axis_1e-16_ohm_m2": 22.0}, "ground_state": {"method": "r²SCAN", "program": "dft", "energy_above_hull_meV_per_atom": 41, "magnetic_order": "none"}, "notes_on_the_results": {"notes": ["The plasma frequency is 4.04 eV along b, 3.66 at 12° from [10−1] and 2.92 at 15° from [101], with a root mean square of 3.57. On their own k-mesh, these sums have 0.70 states per eV and atom at the Fermi level.", "The resistivity times λ is 13.3 × 10⁻¹⁶ Ω m² at 18° from c, 13.5 along b and 22.0 at 18° from the normal to the bc plane, with a harmonic mean of 15.4."]}, "run_times": {"this_property": ["r²SCAN single point with band energies, 5 runs (7 atoms, 360 k-points): from 7 s (bands at 148 k-points) to 17 s (bands at 1,130 k-points) on 16 vCPUs (AMD EPYC), summing to 61 s.", "BoltzTraP2, band interpolation and Boltzmann transport, 3 runs (7 atoms, 5 bands): from 5 s (148 irreducible k-points) to 10 s (1,130 irreducible k-points) on 4 vCPUs (AMD EPYC), summing to 20 s.", "Together these used 18 vCPU-minutes."]}}